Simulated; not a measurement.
{"series": "Ions by the loss of H from AsHX, in the gas", "what_changes": "the ligand X", "about": "These values are gathered from the members' own records, and the series may have further members that aren't given here. A pair of members is compared in the methods that have both. The methods disagree on it if two put it in opposite orders, each by more than any stated margin, and it's otherwise too close to tell if one is within that margin. Signs are counted likewise. A percentage is null where the mean size is within the margin. Agreement between methods doesn't show that they're right.", "quantities": [{"quantity": "the threshold at 0 K of dissociative attachment, with the electron on what is lost, in eV", "methods_and_checks": ["A threshold is the least energy that an electron has to bring for the parts at rest, with no barrier or resonance calculated, and a negative one means that the step gives out energy. Single points in PySCF, in a triple-zeta basis with diffuse functions (quadruple zeta for CCSD(T)), on ωB97X-D3(BJ) structures, with a shared spin–orbit shift and, unless the value is vertical, zero-point energy. A member may never have been made. Each ion has the lowest form that any start reached. Other isomers weren't searched for, and may lie lower. Thresholds of attachment aren't checked against measurements."], "members": [{"member": "e⁻ + AsH2 → AsH + H⁻ (X = H)", "ωB97M-V": 2.17, "PBE0-D3(BJ)": 2.29, "r²SCAN-D4": 2.26, "B2GP-PLYP-D3(BJ)": 2.34, "CCSD(T)": 2.17}, {"member": "e⁻ + AsHMe → AsMe + H⁻ (X = Me)", "ωB97M-V": 2.13, "PBE0-D3(BJ)": 2.24, "r²SCAN-D4": 2.2, "B2GP-PLYP-D3(BJ)": 2.3, "CCSD(T)": 2.14}, {"member": "e⁻ + AsHEt → AsEt + H⁻ (X = Et)", "ωB97M-V": 2.15, "PBE0-D3(BJ)": 2.26, "r²SCAN-D4": 2.22, "B2GP-PLYP-D3(BJ)": 2.32, "CCSD(T)": 2.16}, {"member": "e⁻ + AsH(iPr) → As(iPr) + H⁻ (X = iPr, isopropyl)", "ωB97M-V": 2.16, "PBE0-D3(BJ)": 2.27, "r²SCAN-D4": 2.23, "B2GP-PLYP-D3(BJ)": 2.33, "CCSD(T)": 2.17}, {"member": "e⁻ + AsH(tBu) → As(tBu) + H⁻ (X = tBu, tert-butyl)", "ωB97M-V": 2.17, "PBE0-D3(BJ)": 2.27, "r²SCAN-D4": 2.23, "B2GP-PLYP-D3(BJ)": 2.33, "CCSD(T)": 2.17}, {"member": "e⁻ + AsH(CF3) → As(CF3) + H⁻ (X = CF3, trifluoromethyl)", "ωB97M-V": 2.18, "PBE0-D3(BJ)": 2.29, "r²SCAN-D4": 2.26, "B2GP-PLYP-D3(BJ)": 2.35, "CCSD(T)": 2.19}, {"member": "e⁻ + AsH(vinyl) → As(vinyl) + H⁻ (X = vinyl, vinyl)", "ωB97M-V": 2.15, "PBE0-D3(BJ)": 2.27, "r²SCAN-D4": 2.22, "B2GP-PLYP-D3(BJ)": 2.33, "CCSD(T)": 2.17}, {"member": "e⁻ + AsHPh → AsPh + H⁻ (X = Ph)", "ωB97M-V": 2.14, "PBE0-D3(BJ)": 2.25, "r²SCAN-D4": 2.22, "B2GP-PLYP-D3(BJ)": 2.3, "CCSD(T)": 2.17}, {"member": "e⁻ + AsH(SiH3) → As(SiH3) + H⁻ (X = SiH3, silyl)", "ωB97M-V": 2.15, "PBE0-D3(BJ)": 2.28, "r²SCAN-D4": 2.24, "B2GP-PLYP-D3(BJ)": 2.33, "CCSD(T)": 2.17}, {"member": "e⁻ + AsHF → AsF + H⁻ (X = F)", "ωB97M-V": 2.02, "PBE0-D3(BJ)": 2.14, "r²SCAN-D4": 2.1, "B2GP-PLYP-D3(BJ)": 2.19, "CCSD(T)": 2.04}, {"member": "e⁻ + AsHBr → AsBr + H⁻ (X = Br)", "ωB97M-V": 1.99, "PBE0-D3(BJ)": 2.1, "r²SCAN-D4": 2.05, "B2GP-PLYP-D3(BJ)": 2.15, "CCSD(T)": 2.0}, {"member": "e⁻ + AsHI → AsI + H⁻ (X = I)", "ωB97M-V": 1.99, "PBE0-D3(BJ)": 2.1, "r²SCAN-D4": 2.04, "B2GP-PLYP-D3(BJ)": 2.15, "CCSD(T)": 2.0}, {"member": "e⁻ + AsH(NH2) → As(NH2) + H⁻ (X = NH2, amido)", "note": "The singlet of As(NH2) lies too close to its triplet to be sure of its spin.", "ωB97M-V": 2.14, "PBE0-D3(BJ)": 2.25, "r²SCAN-D4": 2.21, "B2GP-PLYP-D3(BJ)": 2.3, "CCSD(T)": 2.15}, {"member": "e⁻ + AsH(NMe2) → As(NMe2) + H⁻ (X = NMe2, dimethylamido)", "note": "The singlet of As(NMe2) lies too close to its triplet to be sure of its spin.", "ωB97M-V": 2.16, "PBE0-D3(BJ)": 2.27, "r²SCAN-D4": 2.22, "B2GP-PLYP-D3(BJ)": 2.33, "CCSD(T)": 2.19}, {"member": "e⁻ + AsH(OH) → As(OH) + H⁻ (X = OH, hydroxo)", "ωB97M-V": 2.05, "PBE0-D3(BJ)": 2.17, "r²SCAN-D4": 2.13, "B2GP-PLYP-D3(BJ)": 2.22, "CCSD(T)": 2.07}, {"member": "e⁻ + AsH(OMe) → As(OMe) + H⁻ (X = OMe, methoxo)", "ωB97M-V": 2.09, "PBE0-D3(BJ)": 2.2, "r²SCAN-D4": 2.15, "B2GP-PLYP-D3(BJ)": 2.25, "CCSD(T)": 2.1}], "agreement": {"margin": 0.05, "all methods": {"on_each_member's_sign": {"agree": 16, "disagree": 0}, "on_each_pair's_order": {"agree": 56, "disagree": 0, "too_close_to_tell": 64}}, "PBE0-D3(BJ) against ωB97M-V": {"on_each_member's_sign": {"agree": 16, "disagree": 0}, "on_each_pair's_order": {"agree": 57, "disagree": 0, "too_close_to_tell": 63}, "mean_difference": 0.113, "mean_absolute_difference_as_percent_of_the_mean_size": 5.3, "mean_absolute_difference_in_changes_between_members_as_percent_of_their_mean_size": 10.0}, "r²SCAN-D4 against ωB97M-V": {"on_each_member's_sign": {"agree": 16, "disagree": 0}, "on_each_pair's_order": {"agree": 56, "disagree": 0, "too_close_to_tell": 64}, "mean_difference": 0.0713, "mean_absolute_difference_as_percent_of_the_mean_size": 3.4, "mean_absolute_difference_in_changes_between_members_as_percent_of_their_mean_size": 18.7}, "B2GP-PLYP-D3(BJ) against ωB97M-V": {"on_each_member's_sign": {"agree": 16, "disagree": 0}, "on_each_pair's_order": {"agree": 57, "disagree": 0, "too_close_to_tell": 63}, "mean_difference": 0.167, "mean_absolute_difference_as_percent_of_the_mean_size": 7.9, "mean_absolute_difference_in_changes_between_members_as_percent_of_their_mean_size": 10.4}, "CCSD(T) against ωB97M-V": {"on_each_member's_sign": {"agree": 16, "disagree": 0}, "on_each_pair's_order": {"agree": 57, "disagree": 0, "too_close_to_tell": 63}, "mean_difference": 0.0137, "mean_absolute_difference_as_percent_of_the_mean_size": 0.7, "mean_absolute_difference_in_changes_between_members_as_percent_of_their_mean_size": 13.7}}}, {"quantity": "the threshold at 0 K of dissociative ionisation, in eV", "methods_and_checks": ["A threshold is the least energy that an electron has to bring for the parts at rest, with no barrier or resonance calculated, and a negative one means that the step gives out energy. Single points in PySCF, in a triple-zeta basis with diffuse functions (quadruple zeta for CCSD(T)), on ωB97X-D3(BJ) structures, with a shared spin–orbit shift and, unless the value is vertical, zero-point energy. A member may never have been made. Each ion has the lowest form that any start reached. Other isomers weren't searched for, and may lie lower. The check that follows covers only the members that are marked as within it. On 16 measured thresholds of dissociative ionisation (of halomethanes, three hydrides and three carbonyls), ωB97M-V is off by a mean of 0.25 eV (2.1%), which passes the limit of 3% that was set beforehand, as do its trends."], "members": [{"member": "e⁻ + AsH2 → AsH⁺ + H + 2 e⁻ (X = H)", "ωB97M-V": 12.36, "PBE0-D3(BJ)": 12.51, "r²SCAN-D4": 12.73, "B2GP-PLYP-D3(BJ)": 12.34, "CCSD(T)": 12.45}, {"member": "e⁻ + AsHMe → AsMe⁺ + H + 2 e⁻ (X = Me)", "ωB97M-V": 11.35, "PBE0-D3(BJ)": 11.43, "r²SCAN-D4": 11.58, "B2GP-PLYP-D3(BJ)": 11.35, "CCSD(T)": 11.48}, {"member": "e⁻ + AsHEt → AsEt⁺ + H + 2 e⁻ (X = Et)", "ωB97M-V": 11.24, "PBE0-D3(BJ)": 11.28, "r²SCAN-D4": 11.42, "B2GP-PLYP-D3(BJ)": 11.24, "CCSD(T)": 11.37}, {"member": "e⁻ + AsH(iPr) → As(iPr)⁺ + H + 2 e⁻ (X = iPr, isopropyl)", "ωB97M-V": 10.75, "PBE0-D3(BJ)": 10.69, "r²SCAN-D4": 10.8, "B2GP-PLYP-D3(BJ)": 10.76, "CCSD(T)": 10.91}, {"member": "e⁻ + AsH(tBu) → As(tBu)⁺ (rearranged) + H + 2 e⁻ (X = tBu, tert-butyl)", "note": "As(tBu)⁺ has 1 new As–C contact at a bonding distance (2.23 Å). So this value isn't comparable with an intact ion's.", "ωB97M-V": 10.66, "PBE0-D3(BJ)": 10.58, "r²SCAN-D4": 10.69, "B2GP-PLYP-D3(BJ)": 10.66, "CCSD(T)": 10.82}, {"member": "e⁻ + AsH(CF3) → As(CF3)⁺ (rearranged) + H + 2 e⁻ (X = CF3, trifluoromethyl)", "note": "As(CF3)⁺ has 1 stretched or broken C–F bond (2.64 Å) and 1 new As–F contact at a bonding distance (1.70 Å). So this value isn't comparable with an intact ion's.", "ωB97M-V": 11.5, "PBE0-D3(BJ)": 11.5, "r²SCAN-D4": 11.45, "B2GP-PLYP-D3(BJ)": 11.47, "CCSD(T)": 11.63}, {"member": "e⁻ + AsH(vinyl) → As(vinyl)⁺ + H + 2 e⁻ (X = vinyl, vinyl)", "ωB97M-V": 11.11, "PBE0-D3(BJ)": 11.15, "r²SCAN-D4": 11.29, "B2GP-PLYP-D3(BJ)": 11.01, "CCSD(T)": 11.21}, {"member": "e⁻ + AsHPh → AsPh⁺ + H + 2 e⁻ (X = Ph)", "ωB97M-V": 10.6, "PBE0-D3(BJ)": 10.55, "r²SCAN-D4": 10.64, "B2GP-PLYP-D3(BJ)": 10.42, "CCSD(T)": 10.67}, {"member": "e⁻ + AsH(SiH3) → As(SiH3)⁺ (rearranged) + H + 2 e⁻ (X = SiH3, silyl)", "note": "As(SiH3)⁺ has 1 new As–H contact at a bonding distance (1.62 Å). So this value isn't comparable with an intact ion's.", "ωB97M-V": 11.14, "PBE0-D3(BJ)": 11.13, "r²SCAN-D4": 11.23, "B2GP-PLYP-D3(BJ)": 11.11, "CCSD(T)": 11.26}, {"member": "e⁻ + AsHF → AsF⁺ + H + 2 e⁻ (X = F)", "ωB97M-V": 12.02, "PBE0-D3(BJ)": 12.12, "r²SCAN-D4": 12.25, "B2GP-PLYP-D3(BJ)": 11.99, "CCSD(T)": 12.09}, {"member": "e⁻ + AsHBr → AsBr⁺ + H + 2 e⁻ (X = Br)", "ωB97M-V": 11.45, "PBE0-D3(BJ)": 11.47, "r²SCAN-D4": 11.56, "B2GP-PLYP-D3(BJ)": 11.36, "CCSD(T)": 11.47}, {"member": "e⁻ + AsHI → AsI⁺ + H + 2 e⁻ (X = I)", "ωB97M-V": 11.18, "PBE0-D3(BJ)": 11.14, "r²SCAN-D4": 11.21, "B2GP-PLYP-D3(BJ)": 11.01, "CCSD(T)": 11.1}, {"member": "e⁻ + AsH(NH2) → As(NH2)⁺ + H + 2 e⁻ (X = NH2, amido)", "ωB97M-V": 10.34, "PBE0-D3(BJ)": 10.39, "r²SCAN-D4": 10.47, "B2GP-PLYP-D3(BJ)": 10.27, "CCSD(T)": 10.37}, {"member": "e⁻ + AsH(NMe2) → As(NMe2)⁺ + H + 2 e⁻ (X = NMe2, dimethylamido)", "note": "In the reference determinant of B2GP-PLYP-D3(BJ), As(NMe2)⁺ is a mixture of spins (⟨S²⟩ is 0.91, against 0.75 for a pure doublet), which makes B2GP-PLYP-D3(BJ) less sure.", "ωB97M-V": 9.75, "PBE0-D3(BJ)": 9.74, "r²SCAN-D4": 9.77, "B2GP-PLYP-D3(BJ)": 9.68, "CCSD(T)": 9.7}, {"member": "e⁻ + AsH(OH) → As(OH)⁺ + H + 2 e⁻ (X = OH, hydroxo)", "ωB97M-V": 11.14, "PBE0-D3(BJ)": 11.23, "r²SCAN-D4": 11.34, "B2GP-PLYP-D3(BJ)": 11.09, "CCSD(T)": 11.21}, {"member": "e⁻ + AsH(OMe) → As(OMe)⁺ + H + 2 e⁻ (X = OMe, methoxo)", "ωB97M-V": 10.79, "PBE0-D3(BJ)": 10.84, "r²SCAN-D4": 10.91, "B2GP-PLYP-D3(BJ)": 10.68, "CCSD(T)": 10.82}], "agreement": {"margin": 0.05, "all methods": {"on_each_member's_sign": {"agree": 16, "disagree": 0}, "on_each_pair's_order": {"agree": 106, "disagree": 5, "too_close_to_tell": 9}}, "PBE0-D3(BJ) against ωB97M-V": {"on_each_member's_sign": {"agree": 16, "disagree": 0}, "on_each_pair's_order": {"agree": 109, "disagree": 0, "too_close_to_tell": 11}, "mean_difference": 0.0231, "mean_absolute_difference_as_percent_of_the_mean_size": 0.5, "mean_absolute_difference_in_changes_between_members_as_percent_of_their_mean_size": 10.6}, "r²SCAN-D4 against ωB97M-V": {"on_each_member's_sign": {"agree": 16, "disagree": 0}, "on_each_pair's_order": {"agree": 108, "disagree": 2, "too_close_to_tell": 10}, "mean_difference": 0.123, "mean_absolute_difference_as_percent_of_the_mean_size": 1.2, "mean_absolute_difference_in_changes_between_members_as_percent_of_their_mean_size": 17.2}, "B2GP-PLYP-D3(BJ) against ωB97M-V": {"on_each_member's_sign": {"agree": 16, "disagree": 0}, "on_each_pair's_order": {"agree": 110, "disagree": 0, "too_close_to_tell": 10}, "mean_difference": -0.0587, "mean_absolute_difference_as_percent_of_the_mean_size": 0.5, "mean_absolute_difference_in_changes_between_members_as_percent_of_their_mean_size": 9.4}, "CCSD(T) against ωB97M-V": {"on_each_member's_sign": {"agree": 16, "disagree": 0}, "on_each_pair's_order": {"agree": 110, "disagree": 1, "too_close_to_tell": 9}, "mean_difference": 0.0738, "mean_absolute_difference_as_percent_of_the_mean_size": 0.8, "mean_absolute_difference_in_changes_between_members_as_percent_of_their_mean_size": 11.2}}}, {"quantity": "the threshold at 0 K of dissociative attachment, with the electron on what remains, in eV", "methods_and_checks": ["A threshold is the least energy that an electron has to bring for the parts at rest, with no barrier or resonance calculated, and a negative one means that the step gives out energy. Single points in PySCF, in a triple-zeta basis with diffuse functions (quadruple zeta for CCSD(T)), on ωB97X-D3(BJ) structures, with a shared spin–orbit shift and, unless the value is vertical, zero-point energy. A member may never have been made. Each ion has the lowest form that any start reached. Other isomers weren't searched for, and may lie lower. Thresholds of attachment aren't checked against measurements."], "members": [{"member": "e⁻ + AsH2 → AsH⁻ + H (X = H)", "ωB97M-V": 1.89, "PBE0-D3(BJ)": 1.85, "r²SCAN-D4": 1.88, "B2GP-PLYP-D3(BJ)": 1.88, "CCSD(T)": 1.87}, {"member": "e⁻ + AsHMe → AsMe⁻ + H (X = Me)", "ωB97M-V": 2.17, "PBE0-D3(BJ)": 2.15, "r²SCAN-D4": 2.18, "B2GP-PLYP-D3(BJ)": 2.15, "CCSD(T)": 2.14}, {"member": "e⁻ + AsHEt → AsEt⁻ + H (X = Et)", "ωB97M-V": 2.11, "PBE0-D3(BJ)": 2.09, "r²SCAN-D4": 2.11, "B2GP-PLYP-D3(BJ)": 2.09, "CCSD(T)": 2.07}, {"member": "e⁻ + AsH(iPr) → As(iPr)⁻ + H (X = iPr, isopropyl)", "ωB97M-V": 2.06, "PBE0-D3(BJ)": 2.04, "r²SCAN-D4": 2.06, "B2GP-PLYP-D3(BJ)": 2.04, "CCSD(T)": 2.02}, {"member": "e⁻ + AsH(tBu) → As(tBu)⁻ + H (X = tBu, tert-butyl)", "ωB97M-V": 2.01, "PBE0-D3(BJ)": 2.0, "r²SCAN-D4": 2.01, "B2GP-PLYP-D3(BJ)": 1.99, "CCSD(T)": 1.96}, {"member": "e⁻ + AsH(CF3) → As(CF3)⁻ + H (X = CF3, trifluoromethyl)", "ωB97M-V": 1.17, "PBE0-D3(BJ)": 1.19, "r²SCAN-D4": 1.21, "B2GP-PLYP-D3(BJ)": 1.16, "CCSD(T)": 1.17}, {"member": "e⁻ + AsH(vinyl) → As(vinyl)⁻ + H (X = vinyl, vinyl)", "ωB97M-V": 1.89, "PBE0-D3(BJ)": 1.82, "r²SCAN-D4": 1.83, "B2GP-PLYP-D3(BJ)": 1.81, "CCSD(T)": 1.85}, {"member": "e⁻ + AsHPh → AsPh⁻ + H (X = Ph)", "ωB97M-V": 1.72, "PBE0-D3(BJ)": 1.63, "r²SCAN-D4": 1.63, "B2GP-PLYP-D3(BJ)": 1.59, "CCSD(T)": 1.67}, {"member": "e⁻ + AsH(SiH3) → As(SiH3)⁻ + H (X = SiH3, silyl)", "ωB97M-V": 1.35, "PBE0-D3(BJ)": 1.31, "r²SCAN-D4": 1.32, "B2GP-PLYP-D3(BJ)": 1.34, "CCSD(T)": 1.32}, {"member": "e⁻ + AsHF → AsF⁻ + H (X = F)", "ωB97M-V": 1.76, "PBE0-D3(BJ)": 1.75, "r²SCAN-D4": 1.8, "B2GP-PLYP-D3(BJ)": 1.76, "CCSD(T)": 1.78}, {"member": "e⁻ + AsHBr → AsBr⁻ + H (X = Br)", "ωB97M-V": 1.35, "PBE0-D3(BJ)": 1.36, "r²SCAN-D4": 1.42, "B2GP-PLYP-D3(BJ)": 1.34, "CCSD(T)": 1.34}, {"member": "e⁻ + AsHI → AsI⁻ + H (X = I)", "ωB97M-V": 1.22, "PBE0-D3(BJ)": 1.24, "r²SCAN-D4": 1.3, "B2GP-PLYP-D3(BJ)": 1.22, "CCSD(T)": 1.22}, {"member": "e⁻ + AsH(NH2) → As(NH2)⁻ + H (X = NH2, amido)", "ωB97M-V": 2.19, "PBE0-D3(BJ)": 2.17, "r²SCAN-D4": 2.21, "B2GP-PLYP-D3(BJ)": 2.17, "CCSD(T)": 2.16}, {"member": "e⁻ + AsH(NMe2) → As(NMe2)⁻ + H (X = NMe2, dimethylamido)", "ωB97M-V": 2.08, "PBE0-D3(BJ)": 2.06, "r²SCAN-D4": 2.1, "B2GP-PLYP-D3(BJ)": 2.07, "CCSD(T)": 2.05}, {"member": "e⁻ + AsH(OH) → As(OH)⁻ + H (X = OH, hydroxo)", "ωB97M-V": 2.01, "PBE0-D3(BJ)": 2.0, "r²SCAN-D4": 2.05, "B2GP-PLYP-D3(BJ)": 2.0, "CCSD(T)": 2.01}, {"member": "e⁻ + AsH(OMe) → As(OMe)⁻ + H (X = OMe, methoxo)", "ωB97M-V": 1.96, "PBE0-D3(BJ)": 1.94, "r²SCAN-D4": 1.98, "B2GP-PLYP-D3(BJ)": 1.96, "CCSD(T)": 1.96}], "agreement": {"margin": 0.05, "all methods": {"on_each_member's_sign": {"agree": 16, "disagree": 0}, "on_each_pair's_order": {"agree": 104, "disagree": 0, "too_close_to_tell": 16}}, "PBE0-D3(BJ) against ωB97M-V": {"on_each_member's_sign": {"agree": 16, "disagree": 0}, "on_each_pair's_order": {"agree": 107, "disagree": 0, "too_close_to_tell": 13}, "mean_difference": -0.0212, "mean_absolute_difference_as_percent_of_the_mean_size": 1.5, "mean_absolute_difference_in_changes_between_members_as_percent_of_their_mean_size": 8.1}, "r²SCAN-D4 against ωB97M-V": {"on_each_member's_sign": {"agree": 16, "disagree": 0}, "on_each_pair's_order": {"agree": 104, "disagree": 0, "too_close_to_tell": 16}, "mean_difference": 0.00938, "mean_absolute_difference_as_percent_of_the_mean_size": 1.8, "mean_absolute_difference_in_changes_between_members_as_percent_of_their_mean_size": 12.7}, "B2GP-PLYP-D3(BJ) against ωB97M-V": {"on_each_member's_sign": {"agree": 16, "disagree": 0}, "on_each_pair's_order": {"agree": 106, "disagree": 0, "too_close_to_tell": 14}, "mean_difference": -0.0231, "mean_absolute_difference_as_percent_of_the_mean_size": 1.3, "mean_absolute_difference_in_changes_between_members_as_percent_of_their_mean_size": 7.4}, "CCSD(T) against ωB97M-V": {"on_each_member's_sign": {"agree": 16, "disagree": 0}, "on_each_pair's_order": {"agree": 106, "disagree": 0, "too_close_to_tell": 14}, "mean_difference": -0.0219, "mean_absolute_difference_as_percent_of_the_mean_size": 1.3, "mean_absolute_difference_in_changes_between_members_as_percent_of_their_mean_size": 6.2}}}]}